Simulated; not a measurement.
{"formula": "LaBO3", "space_group": "P2_1/m", "property": "Seebeck coefficient against doping and temperature", "of": {"carriers": "electrons"}, "method": {"name": "Boltzmann equation at a constant relaxation time, on HSE06's bands with spin–orbit coupling", "program": "The DFT code and BoltzTraP2 26.3.1", "known_error": "In our only tests with gaps over 1 eV in r²SCAN, on three oxides and TiCoSb, whose gaps reach 2.2 eV, it fell short of all 14 measured coefficients, typically by a third. Our tests had bands that were fitted to HSE06's levels at fewer k-points."}, "notes": ["Each mass is that of one parabolic band with as many electrons and the same conductivity or Seebeck coefficient.", "The values without an axis are for grains of all orientations side by side. In so low a symmetry the axes are the conductivity's principal ones, which are found anew at each doping and temperature.", "While one sign of carrier conducts, the coefficient depends on how the relaxation time changes with energy, and not on its length. The second set of values has scattering in proportion to the density of states, which in doped crystals missed measurements by more, nearly always falling short, and sometimes had the wrong sign.", "The highest power factor is sought among the dopings of 10¹⁷ to 10²¹ per cm³ that give the coefficient the carriers' own sign, and leave the Fermi level within 0.5 eV of the gap.", "Doping only moves the Fermi level in the static crystal's bands, which is crude at 10²¹ per cm³. Phonon drag and polarons are left out, and whether the crystal can be so doped or so heated isn't calculated.", "The remaining notes are on the crystal's structure and ground state.", "A real form can lie above another if it is made at high pressure or temperature. DFT can also misrank two forms, as r²SCAN puts rutile above anatase, and hcp Co above bcc.", "The gap in r²SCAN is typically 20 to 30% too narrow, by our tests."], "structure": {"cell": {"a": 4.188, "b": 5.09, "c": 6.339, "beta": 107.87}, "sites": [["La", "2e", 0.12, 0.25, 0.2756], ["B", "2e", 0.4974, 0.25, 0.753], ["O", "2e", 0.8264, 0.25, 0.8836], ["O", "4f", 0.3421, 0.0173, 0.6721]], "relaxed_in": "r²SCAN", "starting_structure": "a measured one from the Crystallography Open Database"}, "values": {"net_doping_per_cm3": [1e+18, 1e+19, 1e+20, 1e+21], "seebeck_coefficient_microvolt_per_K": {"300 K": [-643, -445, -248, -72], "600 K": [-709, -511, -313, -122], "900 K": [-747, -549, -350, -156]}, "seebeck_coefficient_with_scattering_by_density_of_states_microvolt_per_K": {"300 K": [-626, -428, -232, -61], "600 K": [-690, -492, -294, -103], "900 K": [-723, -524, -326, -129]}, "seebeck_coefficient_by_axis_microvolt_per_K": {"best conducting": {"300 K": [-642, -444, -247, -70], "600 K": [-706, -508, -310, -117], "900 K": [-741, -542, -344, -148]}, "second": {"300 K": [-644, -446, -249, -74], "600 K": [-712, -514, -316, -125], "900 K": [-750, -552, -354, -160]}, "third": {"300 K": [-644, -446, -248, -63], "600 K": [-712, -514, -316, -137], "900 K": [-783, -585, -388, -213]}}, "conductivity_over_relaxation_time_1e18_per_ohm_m_s": {"300 K": [0.019, 0.19, 1.9, 18], "600 K": [0.018, 0.18, 1.8, 17], "900 K": [0.016, 0.16, 1.6, 15]}, "conductivity_over_relaxation_time_by_axis_1e18_per_ohm_m_s": {"best conducting": {"300 K": [0.03, 0.3, 3.0, 28], "600 K": [0.028, 0.28, 2.8, 26], "900 K": [0.026, 0.26, 2.5, 23]}, "second": {"300 K": [0.024, 0.24, 2.4, 23], "600 K": [0.023, 0.23, 2.3, 22], "900 K": [0.022, 0.22, 2.1, 20]}, "third": {"300 K": [0.0024, 0.024, 0.24, 2.1], "600 K": [0.0023, 0.023, 0.23, 2.1], "900 K": [0.0023, 0.023, 0.23, 2.3]}}, "fermi_level_above_the_conduction_band_bottom_eV": {"300 K": [-0.13, -0.08, -0.01, 0.11], "600 K": [-0.32, -0.2, -0.07, 0.09], "900 K": [-0.51, -0.33, -0.15, 0.07]}, "conductivity_mass_in_electron_masses": {"300 K": [1.5, 1.5, 1.5, 1.6], "600 K": [1.6, 1.6, 1.6, 1.7], "900 K": [1.7, 1.7, 1.7, 1.8]}, "seebeck_mass_in_electron_masses": {"300 K": [3.2, 3.2, 3.1, 2.5], "600 K": [2.7, 2.7, 2.6, 2.3], "900 K": [2.4, 2.4, 2.4, 2.2]}, "highest_power_factor_over_relaxation_time_1e10_W_per_m_K2_s": {"300 K": 14, "600 K": 27, "900 K": 38}, "doping_at_that_power_factor_per_cm3": {"300 K": 3e+20, "600 K": 5e+20, "900 K": 8e+20}, "seebeck_coefficient_at_that_power_factor_microvolt_per_K": {"300 K": -162, "600 K": -170, "900 K": -175}, "gap_of_these_bands_eV": 6.23}, "ground_state": {"method": "r²SCAN", "program": "dft", "energy_above_hull_meV_per_atom": 16, "magnetic_order": "none"}, "notes_on_the_results": {"notes": ["HSE06's levels were calculated at every k-point. A rough fit to them, from r²SCAN's bands, served only to choose the first of those k-points.", "The bands have a gap of 6.23 eV, against a gap of 4.76 eV in r²SCAN with spin–orbit coupling. HSE06 places f bands only roughly, so these results would be unreliable if the narrow f bands of La lay near a band edge, which this calculation doesn't tell.", "Within 0.3 eV of their bottom, the conduction bands have minima at the zone-boundary point k = (0.5, 0, −0.5) (one valley). Here k is in the reciprocal axes of the conventional cell. Valleys with a barrier of under 15 meV between them count as one. Where two bands cross, the interpolation can make the crossing look like a valley.", "The sums count the calculated bands' states within 1.2 eV of the band edges, with BoltzTraP2's limit on the Fermi function's argument (fd._FD_XMAX) set to 60. For the second set, our script finds the mean squared velocity at each energy in bins of 0.005 meV, on up to eight randomly shifted k-meshes.", "BoltzTraP2 interpolated the bands from 245 k-points that symmetry leaves distinct, and misses further points near the edges by about 1 meV. As a check, the sums were repeated with those further points in the interpolation, with other random shifts. That changes the given tables of Seebeck coefficients and conductivities by 1% or less, with a coefficient's size taken as at least 86 μV/K and at most 500.", "The remaining notes are on the crystal's structure and ground state.", "The crystal lies 16 meV per atom above another structure of this formula, a measured one (COD 2208746) in space group Pnma."]}, "run_times": {"this_property": ["r²SCAN+SOC single point with band energies, 5 runs (10 atoms, 72 k-points): from 6 s (bands at 17 k-points) to 20 s (bands at 145 k-points) on 16 vCPUs (AMD EPYC), summing to 61 s.", "Gaussian-process model of a hybrid's correction to the bands, 5 runs: 1 to 5 s each on 4 vCPUs (AMD EPYC), summing to 14 s.", "HSE06+SOC single point with band energies, 4 runs (10 atoms, 40 k-points, light settings): from 36 s (bands at 20 k-points) to 48 s (bands at 28 k-points) on 16 vCPUs (AMD EPYC), summing to 2.8 min.", "HSE06+SOC single point with band energies, 3 runs (10 atoms, 40 k-points, light settings): from 39 s (bands at 15 k-points) to 18 min (bands at 159 k-points) on 16 vCPUs (Intel Xeon), summing to 21 min.", "BoltzTraP2, band interpolation and Boltzmann transport, 2 runs (10 atoms, 10 bands): 26 s (245 irreducible k-points) and 30 s (285 irreducible k-points) on 4 vCPUs (AMD EPYC).", "BoltzTraP2, band interpolation and search for valleys (10 atoms, 10 bands, 245 irreducible k-points): 2 s on 4 vCPUs (AMD EPYC).", "Together these used 6.8 vCPU-hours."]}}